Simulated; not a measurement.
{"formula": "CsHg5Cl11", "space_group": "C2/m", "property": "surface energy and band edges", "of": {"face": "(1 1 0)", "terminations": ["Cl, with HgCl at 0.42 Å beneath it as cut", "Cl, with Cl at 0.20 Å and Hg at 1.29 Å beneath it as cut"]}, "method": {"name": "r²SCAN+rVV10 on a slab, with HSE06 for the band edges that are marked so", "program": "dft", "known_error": "In our tests on ten faces, ionisation energies were on average 0.4 eV off in HSE06 and 0.8 in r²SCAN, and up to 1.1 and 1.7 too low (MgO), and seven faces' affinities 0.3 and 0.4 eV off on average, and up to 0.9 and 1.2; the surface energy is untested."}, "notes": ["Layers, chains or molecules can stay where the learned potential left them, with forces under the limit, so the outer atoms' moves are unsure.", "The slab's two sides differ, so its energy and stress are their means, and any pair of numbers is in the order of the terminations.", "The slab is bare and stoichiometric. A learned potential (PET-OMat) chose its cut and starting positions, from which r²SCAN+rVV10 relaxed it, with its middle held. A reconstruction may have been missed.", "The values leave out spin–orbit coupling.", "The remaining notes are on the crystal's structure and ground state.", "The gap of a halide in r²SCAN+rVV10 is typically 25 to 35% too narrow, by our tests."], "values": {"mean_surface_energy_J_per_m2": 0.19, "ionisation_energy_eV": [7.55, 7.34], "electron_affinity_eV": [4.5, 4.3], "ionisation_energy_hse06_eV": [8.06, 7.86], "electron_affinity_hse06_eV": [4.13, 3.94], "mean_tensile_surface_stress_averaged_over_directions_N_per_m": 0.1, "outer_atoms_move_out_from_slab_middle_A": [{"Cl": 0.01}, {"Cl": 0.05}]}, "structure": {"cell": {"a": 11.666, "b": 13.979, "c": 6.624, "beta": 119.34}, "sites": [["Cs", "2a", 0, 0, 0], ["Hg", "2b", 0, 0.5, 0], ["Hg", "8j", 0.186, 0.1706, 0.6863], ["Cl", "2c", 0, 0, 0.5], ["Cl", "4i", 0.3476, 0, 0.6072], ["Cl", "8j", 0.0768, 0.2247, 0.3022], ["Cl", "8j", 0.204, 0.3757, 0.9256]], "relaxed_in": "r²SCAN+rVV10", "starting_structure": "a measured one from the Crystallography Open Database", "slab": {"atoms": 51, "thickness_A": 24.7, "surface_cell": {"a": 6.62, "b": 9.1, "gamma": 71.7}}}, "ground_state": {"method": "r²SCAN+rVV10", "program": "dft", "energy_above_hull_meV_per_atom": 0, "magnetic_order": "none"}, "notes_on_the_results": {"notes": ["The cut breaks 5.2 Cs–Cl (3.59 to 4.08 Å) and 1.7 Hg–Cl (3.05 Å) bonds per nm², besides 7.0 Hg–Cl (3.17 to 3.24 Å) contacts, for the two new faces together.", "Another cut of this face gives 0.24 J/m², as the mean of its two sides."]}, "run_times": {"this_property": ["The learned potential PET-OMat, first guess at the structure, which DFT may not use (17 atoms): 12 s on 4 vCPUs (AMD EPYC).", "The learned potential PET-OMat, screening and relaxations of candidate slabs, 3 runs (at most 128 atoms): from 2.6 min (1 face) to 12 min (17 faces) on 16 vCPUs (AMD EPYC), summing to 18 min.", "r²SCAN+rVV10 relaxation in a fixed cell (34 atoms, 6 k-points, cell with vacuum, 8 steps): 55 s on 4 vCPUs (AMD EPYC 9R45).", "r²SCAN+rVV10 relaxation in a fixed cell, 7 runs (cell with vacuum): from 35 s (51 atoms, 6 k-points, 5 steps) to 95 s (102 atoms, 2 k-points, 5 steps) on 16 vCPUs (AMD EPYC), summing to 6.2 min.", "r²SCAN+rVV10 single point, 15 runs: from 11 s (34 atoms, 4 k-points, cell with vacuum) to 1.8 min (102 atoms, 6 k-points, cell with vacuum) on 16 vCPUs (AMD EPYC), summing to 7.9 min.", "r²SCAN+rVV10 single point, 2 runs (17 atoms): 14 s (32 k-points) and 19 s (36 k-points) on 4 vCPUs (AMD EPYC).", "r²SCAN+rVV10 single point with band energies, 4 runs (cell with vacuum): from 46 s (51 atoms, 8 k-points, bands at 17 k-points) to 4.1 min (102 atoms, 6 k-points, bands at 14 k-points) on 16 vCPUs (AMD EPYC), summing to 7.5 min.", "r²SCAN+rVV10 single point with band energies, 2 runs (17 atoms, bands at 1 k-point): 13 s (12 k-points) and 13 s (18 k-points) on 4 vCPUs (AMD EPYC).", "HSE06 single point with band energies (17 atoms, 12 k-points, bands at 2 k-points): 33 s on 16 vCPUs (AMD EPYC).", "HSE06 single point, 4 runs (cell with vacuum): from 50 s (34 atoms, 4 k-points) to 2.7 min (68 atoms, 2 k-points) on 16 vCPUs (AMD EPYC), summing to 5.5 min.", "Together these used 12 vCPU-hours.", "These runs were for 4 cuts of its faces together."]}}